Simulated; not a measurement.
{"formula": "V2CoRhGe2", "space_group": "Pm", "property": "band gap", "method": {"name": "HSE06, without phonons or spin–orbit coupling, but for the values that name the coupling", "program": "dft", "known_error": "In our tests on eight compounds of Cr, Fe, Co or Ni without moments, HSE06's gap was always wider than the measured one, by 0.5 to 2.3 eV, about as much as it lay above plain r²SCAN's."}, "notes": ["In our tests on eight semiconductors of Ru or Ir, HSE06's gaps were 0.3 eV wider than measured on average, and r²SCAN's were the nearer in six.", "Coordinates of k are in the reciprocal axes of the conventional cell.", "The remaining notes are on the crystal's structure and ground state.", "r²SCAN puts the magnetic metals Cr, Fe and Co too low in energy beside many of their compounds, so one that has been made can seem unstable, most of all where that element is among its competing phases."], "structure": {"cell": {"a": 6.893, "b": 3.957, "c": 13.185, "beta": 99.64}, "sites": [["V", "1a", 0, 0, 0], ["V", "1a", 0.2397, 0, 0.7494], ["V", "1a", 0.4867, 0, 0.4854], ["V", "1a", 0.7526, 0, 0.2478], ["V", "1b", 0.2335, 0.5, 0.2458], ["V", "1b", 0.4777, 0.5, 0.9927], ["V", "1b", 0.7378, 0.5, 0.7443], ["V", "1b", 0.9878, 0.5, 0.4855], ["Co", "1a", 0.055, 0, 0.1846], ["Co", "1a", 0.2983, 0, 0.9332], ["Co", "1a", 0.8037, 0, 0.4268], ["Co", "1b", 0.2998, 0.5, 0.4257], ["Rh", "1a", 0.5494, 0, 0.6791], ["Rh", "1b", 0.0508, 0.5, 0.6807], ["Rh", "1b", 0.5537, 0.5, 0.1825], ["Rh", "1b", 0.8023, 0.5, 0.9341], ["Ge", "1a", 0.1169, 0, 0.3683], ["Ge", "1a", 0.3556, 0, 0.1178], ["Ge", "1a", 0.6028, 0, 0.8714], ["Ge", "1a", 0.8604, 0, 0.6076], ["Ge", "1b", 0.122, 0.5, 0.8728], ["Ge", "1b", 0.3583, 0.5, 0.6071], ["Ge", "1b", 0.6167, 0.5, 0.3727], ["Ge", "1b", 0.8774, 0.5, 0.1245]], "relaxed_in": "r²SCAN", "starting_structure": "a calculated one from the Open Quantum Materials Database"}, "values": {"band_gap_eV": 1.29, "gap_type": "indirect, but nearly direct", "valence_top_at": "Γ", "conduction_bottom_at": "zone-boundary point k = (0.5, 0.5, −0.5)", "least_direct_gap_eV": 1.31, "least_direct_gap_at": "Γ", "band_gap_with_spin_orbit_eV": 1.29}, "ground_state": {"method": "r²SCAN", "program": "dft", "energy_above_hull_meV_per_atom": 38, "band_gap_eV": 0.61, "magnetic_order": "none"}, "notes_on_the_results": {"notes": ["Spin–orbit coupling doesn't change the gap in r²SCAN on this structure, and so is taken not to change HSE06's."]}, "run_times": {"this_property": ["HSE06 single point with band energies (24 atoms, 40 k-points, bands at 6 k-points): 1.8 min on 16 vCPUs (AMD EPYC).", "r²SCAN+SOC single point with band energies (24 atoms, 40 k-points, with a search for the band edges over many further k-points): 4.8 min on 16 vCPUs (AMD EPYC).", "Together these used 1.8 vCPU-hours.", "Of these, the runs added for a study of the band edges with spin–orbit coupling (methods run: r²SCAN+SOC) used 77 vCPU-minutes.", "A calculation may also rest on runs that weren't added for it."]}}